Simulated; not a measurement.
{"formula": "C2H6N10", "space_group": "P-1", "property": "orbital make-up of the electronic states", "method": {"name": "r²SCAN+rVV10, with Löwdin's projections of the states", "program": "our DFT code", "known_error": "In our tests on 61 crystals, our DFT code and VASP agreed within 0.05 eV on a centre and 1 point on a share nine times in ten, but another choice of orbitals often changes a share by 10 to 60% of itself, and typically moves a centre by 0.1 eV, or by 0.3 for an early metal's d and 0.7 for a metal's p."}, "notes": ["Our DFT code projects the states on free atoms' orbitals, made orthogonal by Löwdin's method, and our own script averages over energy, so counts and shares are approximate.", "A shell's centre is the mean energy of the middle 80% of its filled states, over all its element's atoms, and its marks are the means around their 10% and 90% points. Its count includes its share of the bonds, so a formally empty shell has one too.", "Energies are from the valence-band top, and states are counted down to −12 eV. A shell may have gaps between its marks, so its centre is a mean and needn't be a level. Weight in a distant band can pull a mark far out, and the centre too.", "The shares of the highest filled and the lowest empty state are means over any states that are degenerate with them. Those within 0.3 eV can differ, since a flatter band nearby can outweigh that state.", "The rest of the states lies in shells that aren't named, such as most elements' outer s, or in no orbital, as between the atoms.", "The remaining notes are on the crystal's structure and ground state.", "In a crystal of molecules, the gap in r²SCAN+rVV10 was typically 35 to 45% narrower than by G₀W₀ in our tests."], "caution": "Some of these results are doubtful; see the notes after them.", "values": {"filled_shells": {"C 2p": {"electrons_per_atom": 2.2, "centre_eV": -6.28, "lower_mark_eV": -10.9, "upper_mark_eV": -1.7}, "H 1s": {"electrons_per_atom": 0.5, "centre_eV": -7.69, "lower_mark_eV": -10.9, "upper_mark_eV": -4.8}, "N 2p": {"electrons_per_atom": 3.5, "centre_eV": -4.89, "lower_mark_eV": -10.9, "upper_mark_eV": -1.3}}, "shares_within_0.3_eV_of_the_valence_band_top_percent": {"N 2p": 84, "C 2p": 14, "H 1s": 1, "the rest": 1}, "shares_within_0.3_eV_of_the_conduction_band_bottom_percent": {"N 2p": 88, "C 2p": 6, "H 1s": 1, "the rest": 5}, "shares_of_the_highest_filled_state_percent": {"N 2p": 82, "C 2p": 16, "H 1s": 1, "the rest": 1}, "shares_of_the_lowest_empty_state_percent": {"N 2p": 77, "C 2p": 15, "H 1s": 2, "the rest": 7}}, "structure": {"cell": {"a": 5.157, "b": 7.071, "c": 9.94, "alpha": 102.67, "beta": 102.41, "gamma": 102.61}, "sites": [["C", "2i", 0.0851, 0.2402, 0.1645], ["C", "2i", 0.1705, 0.9144, 0.7195], ["H", "2i", 0.2501, 0.8661, 0.0253], ["H", "2i", 0.2291, 0.9662, 0.6333], ["H", "2i", 0.2683, 0.3747, 0.0359], ["H", "2i", 0.2787, 0.3749, 0.4915], ["H", "2i", 0.3831, 0.1703, 0.4406], ["H", "2i", 0.4769, 0.4163, 0.2123], ["N", "2i", 0.0876, 0.2057, 0.2939], ["N", "2i", 0.0863, 0.6988, 0.3844], ["N", "2i", 0.0999, 0.3593, 0.8393], ["N", "2i", 0.1357, 0.4049, 0.7217], ["N", "2i", 0.1433, 0.7725, 0.1937], ["N", "2i", 0.1689, 0.8594, 0.9202], ["N", "2i", 0.2594, 0.8091, 0.3323], ["N", "2i", 0.2938, 0.3504, 0.1349], ["N", "2i", 0.323, 0.2856, 0.4094], ["N", "2i", 0.3294, 0.956, 0.8482]], "relaxed_in": "r²SCAN+rVV10", "starting_structure": "a measured one from the Crystallography Open Database"}, "ground_state": {"method": "r²SCAN+rVV10", "program": "our DFT code", "energy_above_hull_meV_per_atom": 287, "magnetic_order": "none"}, "notes_on_the_results": {"notes": ["What a shell has below the lowest energy that is counted, as in the 2s bands of N, O and F, is left out, so its count can be short. That limit may run through a band here, so the marks and centres of C 2p, H 1s and N 2p may depend on it.", "The remaining notes are on the crystal's structure and ground state.", "Its volume ends 5% smaller than in the measured structure from which it began. The calculation leaves out thermal and zero-point expansion."]}, "run_times": {"this_property": ["Our DFT code, r²SCAN+rVV10 single point with density of states (36 atoms, 60 k-points, 648-point k-mesh for the density of states): 77 s on 16 vCPUs (Intel Xeon)."]}}